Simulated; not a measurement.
{"defect": "a vacancy of O", "passivant": "F", "place": "2.2 Å into the amorphous InGaZnO₄ from interface 2, amorphous InGaZnO₄ over amorphous SiO₂", "stack": "amorphous SiO₂ on amorphous InGaZnO₄", "series": ["the passivants of one O vacancy (at O134, a vacancy of O) in a stack of amorphous SiO₂ on amorphous InGaZnO₄, by the passivant", "F at the O vacancy of amorphous InGaZnO₄ in a stack of amorphous SiO₂ on amorphous InGaZnO₄, by its depth at interface 2, amorphous InGaZnO₄ over amorphous SiO₂"], "model": "The clean cell has 245 atoms and is 11.0 × 11.0 Å in the plane. It repeats 14 Å of amorphous InGaZnO₄ and 12 Å of amorphous SiO₂, with no vacuum. The periodic stack has 14 Å of amorphous InGaZnO₄ and 12 Å of amorphous SiO₂, with two abrupt interfaces and no hydrogen. Both glasses were melted and quenched together, with walls to keep their cations from mixing, on the learned potential NEP89, and then annealed on the learned potential PET-MAD, while a restraint kept the layers from polarising along the normal. This one was chosen from 8 that r²SCAN relaxed, by their energies, gaps, built-in fields and odd coordinations. r²SCAN aged it by keeping whichever of 644 local disturbances lowered it, and relaxed its atoms and its period at a fixed area. The disorder of so small a cell leaves a built-in field of about 0.6 V/nm in the amorphous SiO₂, in r²SCAN. It is one model of many possible local structures.", "method": "Plane-wave PAW DFT in our DFT code, with waves that fade out about a cutoff of 510 eV and end at 561, the one k-point (¼, ¼, ¼) and 0.01 eV of Gaussian smearing. The meta-GGA r²SCAN and the screened hybrid HSE06 each relaxed all the atoms, at a fixed lattice. The learned potential PET-MAD, which knows no charge, relaxed 58 starts of the bare defect and 50 with the passivant, and proposed their forms. Rough neutral single points, and then the relaxed states' orbitals, suggested which charges could be stable with the Fermi level between about -0.3 and 2.9 eV on HSE06's scale below. No charge past ±4 was tried, nor past ±2 in a cell that differs from the clean one only by an O atom or an added H. r²SCAN relaxed the likeliest forms, and any that were built by rule, with the charge +2, +1, 0 or −1 when bare and +1 or 0 with the passivant. In each charge that the bare defect or the passivated one held, it also relaxed any new form among the lowest two that another learned potential found from those forms and 32 or more distortions. For the bare and the passivated defect that search had two rounds, whose starts and forms are counted together, repeats included. The second had more and other distortions, and handed up to twice as many forms to r²SCAN. In the end, in the model of the images, one Gaussian and its dipole were replaced, unless that gave a lower energy, by three Gaussian charges of either sign, at the defect's centre and 4 Å above and below it, which add up to its own and are fitted to the far atoms' potential. The forms were then ranked again. HSE06 relaxed the lowest of them, and further starts. Each charge's lowest state was then solved again with a free spin and a search for lower electronic states. A charge counts only if it stays at the defect, and its periodic images are removed by this study's own solution of Komsa and Pasquarello's model for layered dielectrics. The single points are only of the charges that HSE06 holds. So small a cell can't show a shallow level. A layer's band edges are calculated apart, in the same functional on a k-mesh, and lined up by the potential at its inner atoms. They are the bulk material's, and lack a thin layer's confinement, though a monolayer's are those of the lone sheet. A crystal's have r²SCAN's shift from spin–orbit coupling, which nothing else has, and a glass's lie in the tails of its bands. No energy has vibrations or temperature.", "known_errors": "Against 10 measured activation energies of H₂'s reaction with dangling bonds and of the H's loss, with zero-point terms, HSE06 was 0.35 eV off on average (16% of their size). That missed our marks, but beat predicting no change between like cases. The others' mean misses were: HISS 0.36 eV (17%), r²SCAN 0.39 eV (18%). At the Si and Ge of a channel, its barriers counted from H₂ in the gas were on average 0.33 eV too low (21%), and its energies to free an H atom 0.48 eV too high (18%). Some of the measured barriers count from H₂ dissolved in the oxide, which could move that first error by 0.1 eV (6%) either way. Those are all in Si, SiGe, SiC or SiO₂, and no other material's, passivant's or step's energy was checked. r²SCAN's anharmonic X–H stretches were on average 2.6% from 12 measured ones, some of them on free surfaces. That failed our check, as it did no better between like cases than predicting no change. Against 10 measured levels of dangling bonds at Si and SiC under SiO₂, HSE06 was 0.58 eV off on average (28% of the gap). That failed our check, as it did no better between like cases than predicting no change. On Si its +1/0 levels were on average 0.31 eV too low (28%), and its 0/−1 levels 0.13 eV too high (12%). On SiC those of a C adatom over a second-layer C, which may not be the measured centre, were 2.01 eV too high (62%). Against 46 measured levels of main-group defects in bulk crystals, placed in the middle of such stacks' channels, HSE06 gave a value for 43, and was 0.13 eV off on average (7% of the gap). That missed our marks, but beat predicting no change between like cases. Against 24 measured levels of transition metals placed likewise, HSE06 was 0.18 eV off on average (13% of the gap). That passed our check. Against 9 measured levels in insulators, which are less surely assigned, HSE06 gave a value for 7, and was 0.54 eV off on average (8% of the insulator's calculated gap), mostly too low. That missed our marks, but beat predicting no change between like cases. Against 36 measured valence offsets at insulators, HSE06 was 0.73 eV off on average (36% of their size), mostly too low. That missed our marks, but beat predicting no change between like cases. HSE06's isotropic hyperfine couplings were a median of 22% from 9 measured ones. That missed our marks, but beat predicting no change between like cases. This stack's HSE06 barrier for holes from amorphous InGaZnO₄ into amorphous SiO₂, as a mean over its interfaces, is 0.81 eV (51%) under one laboratory's measurement. A 4×4 k-mesh moved r²SCAN's formation energies of seven defects by up to 0.03 eV (about 1%) in a stack on Si that is 12 Å wide, and a Si vacancy's by 0.18 eV (about 5%) in one of 11 Å. The search for forms had one round unless the method says two, and it can miss a lower one, above all in a glass. After one round, a harder search put some charge over 0.1 eV lower in r²SCAN in 18 of 70 random defects, by 0.55 eV on average (19% of those formation energies) and up to 1.3. After two, a third round did so in 8 of 50 others, by 0.47 eV on average (23% of those formation energies) and up to 1.0. A state with fewer than two unpaired electrons had our DFT code's light search for lower electronic states, and its standard one lowered none of 180 such states. In 139 defects, VASP's r²SCAN levels on the same structures differed by 0.02 eV on average (0.8% of the first layer's HSE06 gap). In 73 cases drawn at random, a wider search from another seed found a passivated form over 0.1 eV lower in r²SCAN for 21, by up to 3.44 eV (74% of its binding energy). In 69 cases, VASP's r²SCAN binding energy on the same structures differed by 0.03 eV on average (0.5%).", "notes": ["The lone interstitial: In HSE06's charge −1 it brings the new bonds Ga4–O225, In37–F246, Zn45–O140, Zn47–O231, Zn48–O114 and Zn48–F246. Charge +1 is lower in part of the gap, with holes in a new bond between two of the stack's anions beside the F. At the valence edge only the ion is used, since such a glass can trap holes in that way by itself.", "Where a charge has rebonded, that goes into its binding and reaction energies too.", "Bare: In HSE06's charge +2 every held start rebonded, so that the defect left the site at which it was made, or spread into the glass. A level to a charge that stayed includes that rearrangement, which needn't be undone when the carrier returns.", "Bare: In charge +2 the atoms ended in different forms in HSE06 and r²SCAN, so part of their difference is one of structure.", "Bare: In HSE06 the far atoms' potential fits the model of charge +2 poorly, so its correction is less sure.", "Bare: No vacancy was annealed. An ionic glass can close up around an ionised one, so charge +2 may reach lower forms, which would raise its levels. In two bulk cells of amorphous IGZO, anneals gained 0.5 to 0.9 eV, though much of that may have been the glass's own ageing.", "Bare: A level within about 1 eV of an edge of amorphous InGaZnO₄ may be that of a carrier which the glass traps by itself, beside the defect.", "Bare: At a level outside the gap of amorphous InGaZnO₄, one of the two charges would in time give its carrier to those bands. It stays at the defect here, since this thin cell's gap is wider or its own atoms hold it.", "With the passivant: None of the other charges that were tried gave HSE06 a deep level in that range. This cell can't show a shallow level.", "Bare: In HSE06's charge +2 the atoms that have moved or rebonded reach nearly or right across the cell, so that form may need its own periodic images. "], "conventions": "Edges, levels and orbitals count from each functional's own valence edge of amorphous InGaZnO₄, where that layer comes nearest to the bare defect, though a lone interstitial inside that layer counts from the edge at its own place. A built-in field makes that edge vary with depth, which moves any energy that changes the charge. A binding energy is what it takes to remove the passivant, and a reaction energy is negative where passivation gives energy off. An energy at an edge or at mid-gap has the Fermi level there in amorphous InGaZnO₄, and each defect in its lowest held charge. Atoms keep their numbers in the clean stack, added ones follow those, and z runs across the layers. Each near atom is at its periodic image nearest the defect, so a bond may cross the cell's edge. An IAO charge is an atom's charge in our DFT code's intrinsic atomic orbitals.", "band_edges_eV": {"HSE06": {"amorphous InGaZnO₄": {"valence": 0.0, "conduction": 2.62}, "amorphous SiO₂": {"valence": -1.17, "conduction": 6.31}}, "HISS": {"amorphous InGaZnO₄": {"valence": 0.0, "conduction": 3.55}, "amorphous SiO₂": {"valence": -1.33, "conduction": 7.21}}, "TASK": {"amorphous InGaZnO₄": {"valence": 0.0, "conduction": 2.47}, "amorphous SiO₂": {"valence": -1.39, "conduction": 7.11}}, "r²SCAN": {"amorphous InGaZnO₄": {"valence": 0.0, "conduction": 1.51}, "amorphous SiO₂": {"valence": -1.18, "conduction": 5.18}}}, "binding_energy_eV": {"against a free F atom": {"with both in charge +1": {"HSE06": 5.48, "HISS": 5.65, "r²SCAN": 5.71}, "at the valence edge": {"HSE06": 2.38, "HISS": 2.0, "r²SCAN": 3.84}, "at mid-gap": {"HSE06": 3.69, "HISS": 3.77, "r²SCAN": 4.6}, "at the conduction edge": {"HSE06": 4.92, "HISS": 4.79, "r²SCAN": 5.32}}, "against interstitial F, as found at one place 5.1 Å into the amorphous InGaZnO₄": {"at the valence edge, with that as the fluoride ion": {"HSE06": 1.75, "r²SCAN": 1.9}, "at mid-gap, with that as the fluoride ion": {"HSE06": 1.75, "r²SCAN": 1.9}, "at the conduction edge, with that as the fluoride ion": {"HSE06": 1.66, "r²SCAN": 1.87}, "at mid-gap, with that in its lowest charge, which in HSE06 is +1": {"HSE06": 1.34, "r²SCAN": 1.9}}}, "reaction_energy_at_mid-gap_eV": {"exchanging atoms with F₂ molecules": {"HSE06": -2.91, "HISS": -3.12, "r²SCAN": -3.74}, "from HF, giving off 1/2 H₂": {"HSE06": -0.01, "HISS": -0.08, "r²SCAN": -0.93}}, "effect on the gap of amorphous InGaZnO₄": {"bare, it has a deep level in the gap, with a charge that has rebonded; with the passivant, it has the charge +1 across the gap, as a fixed charge or an ionised donor": ["HSE06", "HISS"], "bare, it has a deep level in the gap; with the passivant, it has the charge +1 across the gap, as a fixed charge or an ionised donor": ["r²SCAN"]}, "lowest_held_charges_as_the_Fermi_level_rises_through_that_gap": {"bare": {"HSE06": ["+2", "0"], "HISS": ["+2", "0"], "TASK": ["+2", "0"], "r²SCAN": ["+2", "0"]}, "passivated": {"HSE06": ["+1"], "HISS": ["+1"], "r²SCAN": ["+1"]}}, "charge_transition_levels_eV": {"bare": {"+2/+1, which are never the lowest together in HSE06": {"HSE06": 3.1, "HISS": 3.65, "TASK": 2.39, "r²SCAN": 1.87}, "+2/0": {"HSE06": 2.58, "HISS": 3.17, "TASK": 1.87, "r²SCAN": 1.49}, "+1/0, which are never the lowest together in HSE06": {"HSE06": 2.06, "HISS": 2.7, "TASK": 1.35, "r²SCAN": 1.12}}, "passivated": "No deep level was found."}, "agreement_of_the_functionals": {"spread_of_the_binding_energy_at_mid-gap": "0.91 eV, or 25% of HSE06's binding energy", "all_give_the_reaction_with_the_elements_one_sign": true, "all_give_one_effect_on_the_gap": false}, "bare_at_mid-gap_in_HSE06": [{"charge": "+2", "net_spin_moment_mu_B": 0, "atoms": [{"atom": "Ga15", "bonds_angstrom": {"O95": 1.836, "O227": 1.853, "O218": 1.903, "O75": 1.967}, "bond_angles_degrees": [96.8, 98.5, 106.2, 107.4, 116.6, 132.0], "iao_charge": 1.01, "iao_charge_in_the_clean_stack": 1.02}, {"atom": "Zn44", "bonds_angstrom": {"O133": 1.904, "O232": 1.923, "O225": 2.085}, "bond_angles_degrees": [87.1, 95.2, 129.5], "iao_charge": 1.51, "iao_charge_in_the_clean_stack": 1.51}, {"atom": "Zn43", "bonds_angstrom": {"O211": 1.876, "O138": 1.978, "O218": 2.073, "O232": 2.083}, "bond_angles_degrees": [81.4, 102.0, 103.7, 106.1, 107.9, 148.9], "iao_charge": 1.53, "iao_charge_in_the_clean_stack": 1.53}, {"atom": "Ga4", "bonds_angstrom": {"O237": 1.805, "O74": 1.855, "O234": 1.857, "O121": 1.864}, "bond_angles_degrees": [92.3, 96.8, 103.6, 113.9, 122.4, 128.7], "iao_charge": 1.09, "iao_charge_in_the_clean_stack": 1.07}, {"atom": "O79", "bonds_angstrom": {"Ga9": 1.818, "In32": 2.051, "In26": 2.128}, "bond_angles_degrees": [100.9, 121.8, 137.1], "iao_charge": -0.81, "iao_charge_in_the_clean_stack": -0.79}, {"atom": "Ga9", "bonds_angstrom": {"O79": 1.818, "O188": 1.853, "O203": 1.863, "O121": 1.924}, "bond_angles_degrees": [93.3, 98.0, 100.0, 106.5, 117.0, 142.6], "iao_charge": 1.08, "iao_charge_in_the_clean_stack": 1.08}, {"atom": "O221", "bonds_angstrom": {"Ga5": 1.857, "Zn58": 2.028, "Zn46": 2.084, "In27": 2.212}, "bond_angles_degrees": [88.1, 90.5, 107.2, 116.6, 116.9, 123.8], "iao_charge": -1.02, "iao_charge_in_the_clean_stack": -0.92}, {"atom": "Ga17", "bonds_angstrom": {"O189": 1.82, "O108": 1.833, "O140": 1.87, "O114": 1.909}, "bond_angles_degrees": [88.8, 106.7, 107.8, 113.0, 114.5, 121.6], "iao_charge": 1.07, "iao_charge_in_the_clean_stack": 1.08}], "distances_across_the_defect_angstrom": {"Ga15–Zn43": 3.14, "Zn44–Zn43": 3.33, "Ga15–Zn44": 4.0}, "new_bonds_angstrom": {"Ga15–O75": 1.97, "Zn42–O124": 2.19, "Zn43–O218": 2.07, "Zn43–O232": 2.08, "Zn44–O225": 2.09, "Zn46–O73": 1.99, "Zn46–O78": 2.16, "Zn46–O221": 2.08, "Zn51–O213": 2.02, "Zn55–O189": 2.16, "Zn58–O70": 2.26, "Zn58–O83": 2.11, "Zn58–O188": 2.05}, "broken_bonds_angstrom": {"Ga4–O79": 2.81, "Ga9–O221": 2.69, "Ga17–O181": 2.6, "In24–O114": 2.83, "In27–O232": 3.83, "In31–O237": 3.36, "Zn42–O75": 2.7, "Zn43–O87": 2.92, "Zn45–O225": 3.74, "Zn46–O69": 2.47, "Zn46–O227": 3.72, "Zn46–O242": 2.88, "Zn50–O78": 3.29, "Zn51–O106": 3.07, "Zn55–O95": 2.98, "Zn58–O73": 3.03, "Zn58–O192": 4.15}, "largest_move_of_a_host_atom_angstrom": {"within 5 Å": 1.45, "beyond": 1.49}, "included_correction_for_periodic_images_eV": 0.12}], "passivated_in_HSE06": [{"charge": "+1", "net_spin_moment_mu_B": 0, "atoms": [{"atom": "F246", "bonds_angstrom": {"Ga15": 1.931, "Zn44": 2.078}, "bond_angles_degrees": [112.2], "iao_charge": -0.62}], "new_bonds_angstrom": {"Ga15–F246": 1.93, "Zn44–F246": 2.08}, "largest_move_of_a_host_atom_angstrom": {"within 5 Å": 0.33, "beyond": 0.07}, "included_correction_for_periodic_images_eV": 0.1, "near_atoms_angstrom": {"F246": [0.0, 0.0, 0.0], "Ga15": [1.73, 0.44, 0.73], "Zn44": [-1.29, -0.74, 1.45], "Zn43": [-0.32, -1.19, -1.86], "O218": [2.26, -1.24, 1.0], "O227": [1.26, 1.32, 2.29], "O75": [0.46, 2.77, -1.14], "O232": [-0.48, -2.36, 2.04], "O138": [0.12, 0.05, -3.16], "O87": [-2.33, -1.3, -1.78], "O211": [0.7, -2.68, -1.69], "O133": [-3.08, -0.35, 0.98], "O228": [-2.15, 1.36, -2.18], "O95": [3.01, 1.56, 0.01], "O88": [-2.03, 2.4, 1.75], "In21": [-0.35, 2.13, -2.89], "In40": [-0.68, 1.76, 3.26]}}], "higher_forms_with_the_passivant": {"charge +1": {"r²SCAN": [{"eV_higher": 0.19, "net_spin_moment_mu_B": 0, "new_bonds_angstrom": {"Ga15–O119": 1.98, "Zn43–F246": 1.96, "Zn44–F246": 1.91}, "broken_bonds_angstrom": {"In35–O119": 3.35}}]}}, "charges_tried_and_not_held_with_the_passivant": {"HSE06": {"0": "an electron lay in the stack's own empty states, wholly or in part"}, "r²SCAN": {"0": "an electron lay in the stack's own empty states, wholly or in part"}}, "run_times": ["r²SCAN relaxation in our DFT code, 55 runs (244 to 246 atoms): 73 to 851 s each on 16 vCPUs (AMD EPYC, Intel Xeon).", "search of the defect's forms with the learned potential PET-MAD, 6 runs (244 to 246 atoms): 236 to 525 s each on 16 vCPUs (AMD EPYC).", "r²SCAN single point with a search for lower states in our DFT code, 9 runs (244 to 246 atoms): 119 to 258 s each on 16 vCPUs (AMD EPYC, Intel Xeon).", "r²SCAN rough single points on the proposed forms in our DFT code, 10 runs (244 to 246 atoms): 44 to 151 s each on 16 vCPUs (AMD EPYC, AMD EPYC 9755, Intel Xeon 6975P-C).", "relaxations with a learned potential, and not DFT, 14 runs (244 to 246 atoms): 5 to 21 s each on one shared H100.", "HSE06 relaxation in our DFT code, 4 runs (244 to 246 atoms): 22 to 34 s each on one H200.", "HSE06 single point with a search for lower states in our DFT code, 7 runs (244 to 246 atoms): 34 to 49 s each on one H200.", "HSE06 relaxation in our DFT code, 7 runs (244 to 245 atoms): 350 to 883 s each on 16 vCPUs (AMD EPYC, AMD EPYC 9R45, Intel Xeon).", "HSE06 single point with a search for lower states in our DFT code (245 atoms): 731 s on 32 vCPUs (AMD EPYC).", "HISS single point with a search for lower states in our DFT code, 4 runs (244 to 245 atoms): 58 to 61 s each on one H200.", "TASK single point with a search for lower states in our DFT code, 4 runs (244 to 245 atoms): 119 to 236 s each on 16 vCPUs (AMD EPYC).", "HISS single point with a search for lower states in our DFT code (245 atoms): 1,235 s on 32 vCPUs (AMD EPYC 9755).", "HSE06 relaxation in our DFT code, 2 runs (246 atoms): 17 to 43 s each on one H100."]}